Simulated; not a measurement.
{"formula": "K2Se", "space_group": "Fm-3m", "property": "relaxed structure and ground state", "method": {"name": "r²SCAN+D4", "program": "dft", "in_general": "The crystal is relaxed with density functional theory in a plane-wave PAW code, using r²SCAN+D4, with spin. That is r²SCAN, a meta-GGA functional, with the D4 correction for dispersion forces. DFT starts from a learned potential's guess (PET-MAD or PET-OMat) where that lies near the starting structure, and from the starting structure too where the guess goes far. A few collinear magnetic orders are tried wherever a moment survives, and the relaxation keeps the starting symmetry unless such an order lowers it. All this is at 0 K, for perfectly ordered crystals, without zero-point energy, spin–orbit coupling or a Hubbard U. D4 adds an attraction between pairs of atoms, whose strength goes by their elements, their numbers of neighbours and their estimated charges, and a term for triples. For many elements the pairs' strength can change abruptly with the number of neighbours, which put steps of up to 40 meV per atom in the energies of their measured crystals as we scaled the cells. Such steps turned up with Be, Na, Mg, K, Ca, Cr, Mn, Fe, Co, Ni, Rb, Sr, Tc, Ru, Pd, In, Sn, Cs, Ba, Eu, Re, Os, Tl and Pb, though seldom with some of them. Smaller ones, of up to about 7 meV per atom, also turned up with some of the other elements, most often Mo and W."}, "notes": ["The dispersion term of r²SCAN+D4 can change abruptly with an atom's number of neighbours. As we scaled measured crystals' cells, this put steps of up to 12 meV per atom in the energies of some with K. We didn't check this crystal or its elements' references for such a step. One could make its cell and energy wrong."], "values": {"volume_Å3_per_atom": 37.41, "density_g_per_cm3": 2.33, "formation_energy_eV_per_atom": -1.281, "band_gap_eV": 2.56, "least_direct_gap_eV": 2.7, "magnetic_order": "none"}, "structure": {"cell": {"a": 7.657}, "sites": [["K", "8c", 0.25, 0.25, 0.25], ["Se", "4a", 0, 0, 0]], "relaxed_in": "r²SCAN+D4", "starting_structure": "a measured one from the Crystallography Open Database", "before_relaxation": {"space_group": "Fm-3m", "cell": {"a": 7.676}, "sites": [["K", "8c", 0.25, 0.25, 0.25], ["Se", "4a", 0, 0, 0]]}}, "measured": ["Measured at an unlisted temperature: a = 7.676 Å (Zintl et al., Zeitschrift für Elektrochemie und angewandte physikalische Chemie 40, 588, 1934; COD 1011376). Cells that old were often given in kX units, and so may be 0.2% too short. The relaxed volume is 0.7% smaller."], "notes_on_the_results": {"notes": ["Relaxed K₂Se: space group Fm-3m, 3 atoms in the primitive cell, 37.41 Å³ per atom, 2.33 g/cm³", "Neighbours: K has 4 Se at 3.32 Å [KSe₄ tetrahedron]. Se has 8 K at 3.32 Å [SeK₈ cube]. The shortest K–K distance is 3.83 Å.", "Formation energy: −1.281 eV per atom, from bcc K (space group Im-3m) and trigonal Se (space group P3_121).", "Magnetism: no moments survive from a start with parallel spins.", "Band gap (r²SCAN+D4): 2.56 eV, indirect, from X to Γ. The least direct gap is 2.70 eV, at Γ."]}, "run_times": {"this_calculation": ["r²SCAN+D4 single point (3 atoms, 5×5×5 k-mesh, spin-polarised): 5 s on 4 vCPUs (Intel Xeon).", "r²SCAN+D4 relaxation, 2 runs (3 atoms): 3 s (7×7×7 k-mesh, 2 steps) and 6 s (5×5×5 k-mesh, 4 steps) on 4 vCPUs.", "r²SCAN+D4 single point with band energies, 2 runs (3 atoms, 5×5×5 k-mesh): 2 s (bands at 30 k-points) and 3 s (bands at 12 k-points) on 4 vCPUs.", "Together these used 76 vCPU-seconds."]}}